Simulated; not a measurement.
{"formula": "La2MoSiO8", "space_group": "P2_1/c", "property": "phonon spectrum", "method": {"name": "harmonic phonons by finite displacements in r²SCAN", "program": "The DFT code for the forces and phonopy 4.13 for the interpolation, with our own scripts for the force constants and sums", "known_error": "In our tests of r²SCAN on insulators without moments, the highest optical frequency at Γ, without any longitudinal shift, was typically 1.3% from the measured one (91 crystals) and the entropy at 298 K 1.2% (62), with nine in ten within about 6 and 4%, but one soft polar mode was 30% too low."}, "notes": ["The force constants are from frozen waves at 8 distinct wavevectors, on a superlattice that is at least 10 Å across.", "The LO–TO splitting is from Born charges and ε∞ found by perturbation theory with r²SCAN.", "The optical frequencies at Γ are without the shift of the longitudinal modes.", "The sums over the modes are given whether or not the crystal survives to each temperature, and leave out anharmonicity and thermal expansion.", "An instability between the calculated wavevectors could be missed, as could a weak one to a uniform strain.", "The Debye temperature is that of a Debye spectrum with the same mean frequency, and can lie far from the usual one, which rests on the sound waves.", "The dispersion's lines are in the reciprocal axes of the conventional cell, and run from Γ up to the wave that doubles the primitive cell. A point with * is interpolated, which is least sure for the lowest branches, and can make a real mode imaginary. At ζ = 0 the longitudinal modes have their shift for that direction. Only the lowest and the highest modes are listed, and … stands for the rest.", "Wavevectors q are in the reciprocal axes of the conventional cell.", "The remaining notes are on the crystal's structure and ground state.", "In a wide-gap oxide of Ti, V, Nb, Ta, Mo or W, the gap in r²SCAN is typically 0 to 15% below the measured edge of absorption, by our tests."], "structure": {"cell": {"a": 10.349, "b": 11.941, "c": 5.195, "beta": 90.8}, "sites": [["La", "4e", 0.099, 0.1284, 0.0058], ["La", "4e", 0.3361, 0.625, 0.5069], ["Mo", "4e", 0.3787, 0.1296, 0.5006], ["Si", "4e", 0.1268, 0.6165, 0.0102], ["O", "4e", 0.0017, 0.6869, 0.9024], ["O", "4e", 0.0858, 0.5557, 0.2797], ["O", "4e", 0.181, 0.5334, 0.7848], ["O", "4e", 0.2509, 0.6951, 0.0953], ["O", "4e", 0.2577, 0.211, 0.3416], ["O", "4e", 0.3082, 0.0576, 0.7604], ["O", "4e", 0.4513, 0.0439, 0.2629], ["O", "4e", 0.4967, 0.7114, 0.8539]], "relaxed_in": "r²SCAN", "starting_structure": "a calculated one from the Open Quantum Materials Database"}, "values": {"has_imaginary_modes": false, "highest_frequency_cm-1": 985, "optical_frequencies_at_gamma_cm-1": [63, 64, 68, 76, 79, 79, 80, 80, 87, 93, 94, 94, 94, 98, 107, 109, 112, 113, 118, 118, 120, 124, 124, 131, 135, 135, 137, 139, 141, 142, 148, 148, 152, 154, 156, 159, 159, 159, 165, 169, 183, 184, 187, 188, 200, 201, 208, 209, 212, 213, 220, 221, 224, 229, 232, 233, 235, 243, 243, 248, 249, 267, 273, 284, 294, 297, 301, 302, 308, 310, 311, 316, 316, 326, 333, 334, 337, 346, 353, 360, 361, 370, 377, 379, 387, 392, 394, 398, 398, 405, 406, 410, 413, 419, 430, 442, 464, 479, 488, 488, 497, 503, 512, 514, 518, 528, 530, 536, 545, 760, 772, 774, 782, 783, 789, 804, 805, 805, 817, 820, 824, 836, 839, 840, 842, 849, 858, 865, 870, 872, 875, 878, 881, 884, 896, 897, 897, 900, 903, 942, 956], "highest_longitudinal_frequency_at_gamma_cm-1": 985, "frequencies_at_zone_boundary_cm-1": {"q = (0, 1/2, 0)": [38, 38, 40, 40, 68, 68, 71, 71, 79, 79, 88, 88, 91, 91, 97, 97, 100, 100, 107, 107, 109, 109, 121, 121, 125, 125, 130, 130, 135, 135, 141, 141, 144, 144, 151, 151, 159, 159, 161, 161, 172, 172, 175, 175, 180, 180, 198, 198, 202, 202, 215, 215, 219, 219, 228, 228, 232, 232, 242, 242, 244, 244, 261, 261, 265, 265, 289, 289, 301, 301, 306, 306, 317, 317, 323, 323, 323, 323, 340, 340, 347, 347, 361, 361, 375, 375, 383, 383, 393, 393, 395, 395, 408, 408, 410, 410, 424, 424, 458, 458, 487, 487, 495, 495, 508, 508, 518, 518, 529, 529, 544, 544, 768, 768, 778, 778, 791, 791, 802, 802, 821, 821, 824, 824, 837, 837, 846, 846, 866, 866, 866, 866, 876, 876, 879, 879, 895, 895, 897, 897, 914, 914, 951, 951], "q = (1/2, 0, 0)": [38, 42, 49, 50, 67, 68, 70, 72, 82, 84, 84, 87, 90, 93, 97, 99, 104, 105, 105, 106, 114, 117, 119, 120, 128, 128, 129, 137, 140, 141, 142, 145, 145, 150, 150, 152, 154, 155, 156, 158, 160, 168, 174, 180, 185, 186, 189, 190, 192, 194, 209, 213, 213, 223, 228, 229, 236, 236, 244, 246, 248, 254, 256, 257, 260, 272, 283, 292, 296, 301, 304, 305, 308, 313, 321, 323, 325, 335, 336, 337, 340, 352, 372, 372, 372, 378, 381, 387, 390, 394, 400, 401, 402, 407, 408, 416, 418, 426, 439, 462, 477, 488, 489, 499, 501, 513, 516, 519, 531, 535, 537, 546, 760, 771, 776, 782, 783, 790, 802, 804, 804, 814, 829, 838, 839, 842, 846, 848, 854, 866, 872, 872, 873, 875, 886, 891, 892, 897, 897, 900, 900, 908, 943, 985], "q = (1/2, 0, 1/2)": [41, 41, 66, 66, 76, 76, 84, 84, 87, 87, 92, 92, 96, 96, 99, 99, 102, 102, 109, 109, 118, 118, 125, 125, 132, 132, 135, 135, 137, 137, 143, 143, 153, 153, 154, 154, 161, 161, 169, 169, 177, 177, 188, 188, 198, 198, 203, 203, 211, 211, 213, 213, 217, 217, 226, 226, 233, 233, 240, 240, 245, 245, 256, 256, 267, 267, 281, 281, 290, 290, 307, 307, 310, 310, 321, 321, 331, 331, 335, 335, 345, 345, 363, 363, 370, 370, 382, 382, 390, 390, 393, 393, 397, 397, 402, 402, 407, 407, 415, 415, 486, 486, 506, 506, 520, 520, 528, 528, 532, 532, 537, 537, 777, 777, 788, 788, 794, 794, 797, 797, 808, 808, 822, 822, 837, 837, 841, 841, 851, 851, 863, 863, 882, 882, 890, 890, 894, 894, 898, 898, 921, 921, 955, 955], "q = (1/2, 1/2, 1/2)": [50, 50, 61, 61, 76, 76, 84, 84, 85, 85, 90, 90, 93, 93, 102, 102, 103, 103, 110, 110, 118, 118, 121, 121, 134, 134, 136, 136, 139, 139, 144, 144, 153, 153, 156, 156, 165, 165, 166, 166, 171, 171, 191, 191, 195, 195, 202, 202, 208, 208, 215, 215, 224, 224, 227, 227, 233, 233, 240, 240, 249, 249, 249, 249, 267, 267, 281, 281, 286, 286, 308, 308, 312, 312, 320, 320, 330, 330, 337, 337, 345, 345, 361, 361, 366, 366, 382, 382, 393, 393, 394, 394, 402, 402, 402, 402, 407, 407, 412, 412, 488, 488, 507, 507, 520, 520, 529, 529, 532, 532, 536, 536, 780, 780, 786, 786, 794, 794, 794, 794, 809, 809, 822, 822, 835, 835, 846, 846, 850, 850, 862, 862, 885, 885, 885, 885, 895, 895, 898, 898, 921, 921, 955, 955], "q = (1/2, 1/2, 0)": [50, 50, 55, 55, 61, 61, 66, 66, 83, 83, 88, 88, 95, 95, 99, 99, 103, 103, 110, 110, 111, 111, 120, 120, 127, 127, 130, 130, 135, 135, 139, 139, 146, 146, 150, 150, 156, 156, 161, 161, 167, 167, 171, 171, 182, 182, 185, 185, 205, 205, 213, 213, 217, 217, 226, 226, 240, 240, 249, 249, 253, 253, 256, 256, 266, 266, 288, 288, 293, 293, 305, 305, 307, 307, 322, 322, 332, 332, 337, 337, 357, 357, 362, 362, 378, 378, 379, 379, 392, 392, 396, 396, 407, 407, 416, 416, 418, 418, 455, 455, 484, 484, 492, 492, 509, 509, 519, 519, 531, 531, 545, 545, 769, 769, 780, 780, 787, 787, 800, 800, 810, 810, 834, 834, 838, 838, 847, 847, 862, 862, 868, 868, 878, 878, 880, 880, 895, 895, 898, 898, 908, 908, 962, 962], "q = (0, 1/2, 1/2)": [61, 61, 66, 66, 73, 73, 79, 79, 84, 84, 85, 85, 93, 93, 97, 97, 106, 106, 108, 108, 119, 119, 121, 121, 131, 131, 136, 136, 138, 138, 146, 146, 154, 154, 155, 155, 166, 166, 168, 168, 180, 180, 188, 188, 193, 193, 205, 205, 205, 205, 214, 214, 216, 216, 230, 230, 236, 236, 240, 240, 247, 247, 249, 249, 267, 267, 284, 284, 291, 291, 304, 304, 310, 310, 319, 319, 330, 330, 331, 331, 349, 349, 356, 356, 371, 371, 375, 375, 395, 395, 398, 398, 399, 399, 406, 406, 408, 408, 414, 414, 487, 487, 507, 507, 516, 516, 529, 529, 532, 532, 537, 537, 781, 781, 786, 786, 790, 790, 793, 793, 813, 813, 822, 822, 837, 837, 840, 840, 854, 854, 862, 862, 883, 883, 887, 887, 896, 896, 900, 900, 911, 911, 961, 961], "q = (0, 0, 1/2)": [63, 63, 71, 71, 72, 72, 75, 75, 85, 85, 89, 89, 91, 91, 94, 94, 108, 108, 112, 112, 117, 117, 125, 125, 129, 129, 133, 133, 142, 142, 144, 144, 150, 150, 157, 157, 162, 162, 168, 168, 183, 183, 187, 187, 193, 193, 199, 199, 211, 211, 213, 213, 215, 215, 227, 227, 235, 235, 239, 239, 250, 250, 254, 254, 266, 266, 286, 286, 292, 292, 305, 305, 309, 309, 318, 318, 330, 330, 333, 333, 349, 349, 361, 361, 372, 372, 376, 376, 392, 392, 396, 396, 399, 399, 405, 405, 408, 408, 417, 417, 486, 486, 504, 504, 519, 519, 528, 528, 531, 531, 539, 539, 777, 777, 786, 786, 793, 793, 795, 795, 812, 812, 824, 824, 837, 837, 843, 843, 847, 847, 865, 865, 881, 881, 889, 889, 894, 894, 901, 901, 911, 911, 961, 961]}, "dispersion_cm-1": {"(ζ, 0, 0)": {"ζ = 0": [0, 0, 0, 63, 64, 68, 76, 79, 80, 80, 82, 87, 93, 94, 94, 95, 98, "…", 900, 901, 909, 942, 985], "ζ = 1/4*": [22, 24, 43, 61, 63, 67, 69, 73, 79, 82, 84, 90, 92, 92, 96, "…", 900, 901, 908, 942, 985], "ζ = 1/2": [38, 42, 49, 50, 67, 68, 70, 72, 82, 84, 85, 87, 90, 93, 97, "…", 900, 900, 908, 943, 985]}, "(0, ζ, 0)": {"ζ = 0": [0, 0, 0, 63, 64, 68, 76, 79, 79, 80, 80, 87, 93, 94, 94, 95, 98, "…", 900, 903, 925, 942, 956], "ζ = 1/4*": [19, 20, 38, 55, 56, 68, 71, 77, 79, 85, 86, 87, 91, 92, 94, "…", 898, 907, 921, 946, 955], "ζ = 1/2": [38, 38, 40, 40, 68, 68, 71, 71, 79, 79, 88, 88, 91, 91, 97, 97, 101, 101, 107, 107, 109, 109, 121, 121, 125, 125, 130, 130, 135, 135, "…", 879, 879, 895, 895, 897, 897, 914, 914, 951, 951]}, "(0, 0, ζ)": {"ζ = 0": [0, 0, 0, 63, 64, 68, 76, 79, 80, 80, 80, 87, 93, 94, 95, 95, 98, 107, "…", 900, 902, 942, 955, 965], "ζ = 1/4*": [37, 46, 52, 59, 69, 74, 76, 80, 82, 85, 89, 92, 93, 96, 101, "…", 903, 922, 934, 937, 967], "ζ = 1/2": [63, 63, 71, 71, 72, 72, 75, 75, 85, 85, 89, 89, 91, 91, 94, 94, 108, 108, 112, 112, 117, 117, 125, 125, 129, 129, 133, 133, 142, 142, "…", 889, 889, 894, 894, 901, 901, 911, 911, 961, 961]}}, "density_of_states": {"bin_width_cm-1": 50, "percent_of_modes": [1, 10, 13, 10, 10, 6, 8, 8, 5, 2, 7, 0, 0, 0, 0, 5, 7, 8, 2, 1]}, "mean_frequency_cm-1": 387, "mean_frequency_by_element_cm-1": {"La": 129, "Mo": 285, "Si": 573, "O": 442}, "debye_temperature_of_the_mean_frequency_K": 743, "widest_gap_cm-1": 213, "branch_groups": [{"branches": 100, "range_cm-1": [0, 467], "kinetic_energy_percent": {"O": 62, "La": 24}}, {"branches": 12, "range_cm-1": [477, 547], "kinetic_energy_percent": {"O": 78, "Si": 20}}, {"branches": 32, "range_cm-1": [760, 985], "kinetic_energy_percent": {"O": 76, "Si": 16}}], "zero_point_energy_meV_per_atom": 72.0, "vibrational_free_energy_meV_per_atom": {"50 K": 72, "100 K": 70, "200 K": 59, "298 K": 42, "600 K": -48, "1000 K": -220}, "vibrational_entropy_J_per_K_mol_atoms": {"50 K": 1.7, "100 K": 5.9, "200 K": 14.1, "298 K": 20.7, "600 K": 35.2, "1000 K": 47.2}, "isochoric_heat_capacity_J_per_K_mol_atoms": {"50 K": 3.7, "100 K": 8.7, "200 K": 14.9, "298 K": 18.3, "600 K": 22.6, "1000 K": 24.0}, "isochoric_specific_heat_at_298_K_J_per_g_K": 0.415, "mean_on_site_force_constant_N_per_m": {"La": 178, "Mo": 903, "Si": 686, "O": 248}, "rms_displacement_along_one_axis_at_298_K_Å": {"La": 0.078, "Mo": 0.079, "Si": 0.07, "O": 0.1}, "rms_displacement_along_one_axis_at_0_K_Å": {"La": 0.034, "Mo": 0.036, "Si": 0.041, "O": 0.061}, "rms_displacement_by_axis_at_298_K_Å": {"La": {"a": 0.083, "b": 0.069, "c": 0.082}, "Mo": {"a": 0.071, "b": 0.094, "c": 0.069}, "Si": {"a": 0.072, "b": 0.074, "c": 0.065}, "O": {"a": 0.101, "b": 0.1, "c": 0.099}}}, "ground_state": {"method": "r²SCAN", "program": "dft", "energy_above_hull_meV_per_atom": 0, "magnetic_order": "none"}, "notes_on_the_results": {"notes": ["The zone's boundary is listed only where a wave doubles the cell. The softest mode there has 55% of its kinetic energy on La, 23% on O and 18% on Mo, and moves the atoms mostly along a."]}, "run_times": {"this_property": ["r²SCAN single point, 330 runs: from 13 s (48 atoms, 32 k-points) to 3.2 min (96 atoms, 16 k-points) on 16 vCPUs, summing to 6.6 h.", "r²SCAN DFPT permittivity and Born charges with their ground state (48 atoms, 20 k-points, further k-points of its own for the field's response): 42 s on 16 vCPUs (Intel Xeon).", "phonopy, phonon spectrum and thermal properties from given force constants (48 atoms): 23 s on 4 vCPUs (AMD EPYC).", "phonopy, phonon density of states from given force constants (48 atoms): 8 s on 4 vCPUs (AMD EPYC).", "phonopy, phonon dispersion from given force constants (48 atoms): 4 s on 4 vCPUs (AMD EPYC).", "Together these used 105 vCPU-hours."]}}